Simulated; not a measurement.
{"formula": "Mo2Cr3C2", "space_group": "C2/m", "property": "Bader charges", "method": {"name": "r²SCAN, with Bader's analysis of the density", "program": "our DFT code", "known_error": "In our tests on over 100 crystals, our DFT code's and VASP's mean charges of an element differed by 0.01 e in the median, and by about 0.3 e at most, in perchlorates, where our DFT code's match a calculation with all the electrons."}, "notes": ["Sites are numbered by element in the order of the structure's list, and are given only where an element's atoms differ by 0.05 e or more.", "A Bader charge is not an oxidation state: in a salt it's usually smaller, and in an alloy it also counts how the atoms share the space.", "Our own script averages the atoms' charges, and gives any maximum of the density on a bond between two like atoms of a non-metal or metalloid to those atoms.", "Electrons between the atoms, as in an electride, count as an atom's unless the density has a maximum there.", "The remaining notes are on the crystal's structure and ground state.", "r²SCAN puts the magnetic metals Cr, Fe and Co too low in energy beside many of their compounds, so one that has been made can seem unstable, most of all where that element is among its competing phases."], "caution": "The crystal's structure or ground state is in some doubt; see the notes after the results.", "values": {"mean_charges_e": {"Mo": 0.51, "Cr": 0.68, "C": -1.54}, "charges_of_unlike_sites_e": {"Cr1": 0.78, "Cr2": 0.63}, "mean_basin_volumes_Å3": {"Mo": 13.7, "Cr": 9.2, "C": 9.2}}, "structure": {"cell": {"a": 8.468, "b": 2.852, "c": 6.698, "beta": 114.85}, "sites": [["Mo", "4i", 0.3375, 0, 0.2093], ["Cr", "2a", 0, 0, 0], ["Cr", "4i", 0.125, 0, 0.4391], ["C", "4i", 0.3591, 0, 0.7624]], "relaxed_in": "r²SCAN", "starting_structure": "a calculated one from the Alexandria database"}, "ground_state": {"method": "r²SCAN", "program": "our DFT code", "energy_above_hull_meV_per_atom": 139, "magnetic_order": "ferromagnetic", "kind_of_order_is_decided_in_this_method": false}, "notes_on_the_results": {"notes": ["The remaining notes are on the crystal's structure and ground state.", "The magnetic order is undecided, since the lowest states are too close to rank with confidence. DFT often gives a metal weak moments that the real one lacks, so this one's may not be real."]}, "run_times": {"this_property": ["Our DFT code, r²SCAN single point with Bader charges (7 atoms, 1,152 k-points, spin-polarised): 55 s on 16 vCPUs (AMD EPYC)."]}}